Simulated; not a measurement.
{"formula": "La2Ni3PtAs4", "space_group": "P-4m2", "property": "plasma frequency and Fermi velocity", "method": {"name": "r²SCAN", "program": "The DFT code and BoltzTraP2 26.3.1", "known_error": "In our tests on 28 metals, its plasma frequencies missed the measured ones by 13% in the median and were mostly too high, most of all in the magnets Fe and FeSn, at 1.7 and 2.6 times the measured."}, "notes": ["BoltzTraP2 interpolated the bands from 726 irreducible k-points. The sums over the Fermi surface are at 300 K, without spin–orbit coupling. The plasma frequency is Drude's, unscreened. All electrons are taken to have one mean free path λ, which isn't calculated. Correlations that make electrons heavier are left out."], "values": {"plasma_frequency_eV": 3.64, "rms_fermi_velocity_1e5_m_per_s": 4.86, "resistivity_times_mean_free_path_1e-16_ohm_m2": 19.1, "lowest_plasma_frequency_eV": 2.89, "highest_plasma_frequency_eV": 3.96, "resistivity_times_mean_free_path_along_best_axis_1e-16_ohm_m2": 15.6, "resistivity_times_mean_free_path_along_worst_axis_1e-16_ohm_m2": 35.2}, "structure": {"cell": {"a": 4.315, "c": 9.509}, "sites": [["La", "2g", 0, 0.5, 0.253], ["Ni", "1a", 0, 0, 0], ["Ni", "2g", 0, 0.5, 0.6104], ["Pt", "1b", 0.5, 0.5, 0], ["As", "1c", 0.5, 0.5, 0.5], ["As", "1d", 0, 0, 0.5], ["As", "2g", 0, 0.5, 0.8623]], "relaxed_in": "r²SCAN", "starting_structure": "a calculated one from the Alexandria database"}, "ground_state": {"method": "r²SCAN", "program": "dft", "energy_above_hull_meV_per_atom": 38, "magnetic_order": "none"}, "notes_on_the_results": {"notes": ["The plasma frequency is 3.96 eV in the ab plane and 2.89 along c, with a root mean square of 3.64. On their own k-mesh, these sums have 0.38 states per eV and atom at the Fermi level.", "The resistivity times λ is 15.6 × 10⁻¹⁶ Ω m² in the ab plane and 35.2 along c, with a harmonic mean of 19.1."]}, "run_times": {"this_property": ["r²SCAN single point with band energies (10 atoms, 256 k-points, bands at 56 k-points): 26 s on 4 vCPUs (AMD EPYC).", "r²SCAN single point with band energies, 6 runs (10 atoms, 256 k-points): from 12 s (bands at 126 k-points) to 40 s (bands at 726 k-points) on 16 vCPUs (AMD EPYC), summing to 2.9 min.", "BoltzTraP2, band interpolation and Boltzmann transport, 4 runs (10 atoms): from 3 s (6 bands, 56 irreducible k-points) to 7 s (7 bands, 726 irreducible k-points) on 4 vCPUs (AMD EPYC), summing to 20 s.", "Together these used 49 vCPU-minutes."]}}